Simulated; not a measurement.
{"formula": "Cs4KI5", "space_group": "I4/mmm", "property": "refractive index and optical absorption", "method": {"name": "r²SCAN+rVV10 by independent particles, moved to HSE06's gap, without excitons, local fields, phonons or spin–orbit coupling", "program": "dft", "known_error": "In our tests on 54 crystals with direct gaps over 1.2 eV, it missed the refractive index measured below the gap by 3% on average, while Abbe numbers were about a quarter too high, and absorption near the edge was often only half the measured."}, "notes": ["The onsets rest on HSE06's gap, which is too narrow in such halides, and leave out excitons, which lower a real edge and so take back part of that error. In our tests on five, that gap lay from 1.5 eV under the measured edge of absorption to 0.3 above it.", "The remaining notes are on the crystal's structure and ground state.", "The gap of a halide in r²SCAN+rVV10 is typically 25 to 35% too narrow, by our tests.", "With spin–orbit coupling a gap in r²SCAN+rVV10 is usually too narrow, so it needn't be nearer the real one than the gap without."], "caution": "Some of these results are doubtful; see the notes after them.", "structure": {"cell": {"a": 5.36, "c": 37.693}, "sites": [["Cs", "4e", 0, 0, 0.1977], ["Cs", "4e", 0, 0, 0.4011], ["K", "2a", 0, 0, 0], ["I", "2b", 0, 0, 0.5], ["I", "4e", 0, 0, 0.0946], ["I", "4e", 0, 0, 0.2994]], "relaxed_in": "r²SCAN+rVV10", "starting_structure": "a calculated one from the Alexandria database"}, "values": {"refractive_index_at_long_wavelengths": 1.7, "electronic_permittivity": 2.89, "refractive_index_at_589_nm": 1.74, "birefringence_at_long_wavelengths": 0.0, "birefringence_at_589_nm": 0.0, "abbe_number": 27, "onset_of_direct_absorption_at_1_per_μm_eV": 4.91, "onset_above_band_gap_eV": 0.02, "onset_of_direct_absorption_at_10_per_μm_eV": 5.38, "direct_absorption_at_589_nm_per_μm": 0, "efficiency_of_an_ideal_solar_cell_0.5_μm_thick_by_direct_absorption_percent": 0.0}, "ground_state": {"method": "r²SCAN+rVV10", "program": "dft", "energy_above_hull_meV_per_atom": 47, "magnetic_order": "none"}, "notes_on_the_results": {"notes": ["Every transition is moved up by 0.52 eV, which makes the least direct gap 4.89 eV, as in HSE06. That is also its band gap.", "The transition across r²SCAN+rVV10's least direct gap, at Γ, is allowed: its Kane energy 2|p|²/m is 5.56 eV, as a mean over polarisations (5.1 across c and 6.4 along c). That is summed over the 3 transitions within about 0.03 eV of the lowest. Another strong transition lies only 0.13 eV higher, and isn't counted.", "The polarisations' onsets lie close together: their spread, from where one reaches 1 per μm to where all do, is 0.01 eV.", "Up to 12 eV, the mean ε₂, smoothed by 0.1 eV, has peaks of 4.3 at 7.0 eV, 5.1 at 8.4 eV and 1.4 at 11.1 eV.", "Spin–orbit coupling, which is left out, narrows the least direct gap by 0.34 eV, and may move the onsets by as much."]}, "run_times": {"this_property": ["HSE06 single point with band energies (10 atoms, 25 k-points, bands at 4 k-points): 29 s on 16 vCPUs (Intel Xeon).", "r²SCAN+rVV10 single point with independent-particle optics (10 atoms, 49 k-points, 152 bands, k·p interpolation between the k-points): 2.0 min on 4 vCPUs (Intel Xeon).", "r²SCAN+rVV10 single point with independent-particle optics (10 atoms, 49 k-points, 1 k-point for the optics, 38 empty bands): 52 s on 4 vCPUs (Intel Xeon).", "Together these used 19 vCPU-minutes."]}}